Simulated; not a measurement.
{"formula": "Ti5NbSn2", "space_group": "I4/mmm", "property": "orbital make-up of the electronic states", "method": {"name": "r²SCAN, with Löwdin's projections of the states", "program": "our DFT code", "known_error": "In our tests on 61 crystals, our DFT code and VASP agreed within 0.05 eV on a centre and 1 point on a share nine times in ten, but another choice of orbitals often changes a share by 10 to 60% of itself, and typically moves a centre by 0.1 eV, or by 0.3 for an early metal's d and 0.7 for a metal's p."}, "notes": ["Our DFT code projects the states on free atoms' orbitals, made orthogonal by Löwdin's method, and our own script averages over energy, so counts and shares are approximate.", "A shell's centre is the mean energy of the middle 80% of its filled states, over all its element's atoms, and its marks are the means around their 10% and 90% points. Its count includes its share of the bonds, so a formally empty shell has one too.", "Energies are from the Fermi level, and states are counted down to −17 eV. A shell may have gaps between its marks, so its centre is a mean and needn't be a level. Weight in a distant band can pull a mark far out, and the centre too.", "Densities of states are of both spins, and are converged to about 5%, except beside narrow peaks and in dips. Those at the Fermi level are averaged over about 0.1 eV, so beside a steep edge they take in its tail.", "The rest of the states lies in shells that aren't named, such as most elements' outer s, or in no orbital, as between the atoms. Most metals' empty p shells aren't projected on, so their neighbours' counts and shares take in part of that weight.", "These states are calculated without spin–orbit coupling, which would split Sn 5p.", "The remaining notes are on the crystal's structure and ground state.", "r²SCAN can give a metal moments that are too large, or that the real one lacks, and can choose the wrong order."], "caution": "The crystal's structure or ground state is in some doubt; see the notes after the results.", "structure": {"cell": {"a": 4.872, "c": 12.255}, "sites": [["Ti", "2a", 0, 0, 0], ["Ti", "8g", 0, 0.5, 0.1181], ["Nb", "2b", 0, 0, 0.5], ["Sn", "4e", 0, 0, 0.2501]], "relaxed_in": "r²SCAN", "starting_structure": "a calculated one from the Alexandria database"}, "values": {"filled_shells": {"Ti 3d": {"electrons_per_atom": 2.9, "centre_eV": -1.21, "lower_mark_eV": -3.2, "upper_mark_eV": -0.3}, "Nb 4d": {"electrons_per_atom": 4.5, "centre_eV": -1.34, "lower_mark_eV": -3.0, "upper_mark_eV": -0.4}, "Sn 5s": {"electrons_per_atom": 1.4, "centre_eV": -8.02, "lower_mark_eV": -9.7, "upper_mark_eV": -4.3}, "Sn 5p": {"electrons_per_atom": 3.1, "centre_eV": -3.04, "lower_mark_eV": -5.7, "upper_mark_eV": -0.8}}, "states_at_the_fermi_level_per_eV_per_atom": 0.75, "mean_states_per_eV_per_atom_in_ranges_from_the_fermi_level": {"−1.5 to 0 eV": 1.21, "−0.3 to 0 eV": 0.91, "0 to 0.3 eV": 0.77, "0 to 1.5 eV": 0.91}, "shares_at_the_fermi_level_percent": {"Ti 3d": 77, "Sn 5p": 8, "Nb 4d": 8, "the rest": 7}, "states_at_the_fermi_level_per_eV_per_atom_of_its_element": {"Ti 3d": 0.93, "Nb 4d": 0.47, "Sn 5s": 0.01, "Sn 5p": 0.25}}, "ground_state": {"method": "r²SCAN", "program": "our DFT code", "energy_above_hull_meV_per_atom": 82, "magnetic_order": "antiferromagnetic"}, "notes_on_the_results": {"notes": ["Within 1.5 eV of the Fermi level the density of states, per eV and atom and averaged over about 0.1 eV, is highest (1.99) at −0.85 eV. It stays above half of that from −1.08 to −0.23 eV. Within 1.5 eV of the Fermi level it is lowest (0.61) at +0.75 eV.", "The remaining notes are on the crystal's structure and ground state.", "Another structure of this formula, one from OQMD in space group P-4m2, lies 53 meV per atom below the crystal."]}, "run_times": {"this_property": ["Our DFT code, r²SCAN single point with density of states (16 atoms, 180 k-points, 1,210-point k-mesh for the density of states, spin-polarised): 2.0 min on 16 vCPUs (Intel Xeon)."]}}